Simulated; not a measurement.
{"formula": "HfTiNbPd", "space_group": "P4mm", "property": "electric field gradients and quadrupole couplings", "method": {"name": "r²SCAN", "program": "our DFT code", "known_error": "In our tests on 74 crystals, 83 quadrupole couplings of various elements lay typically 10% from the measured ones, and within 25% four times in five, though small ones can be far off."}, "notes": ["The gradients are for atoms at rest. Vzz is the tensor's principal value of largest size. A coupling is the size of eQVzz/h, for the isotope's tabulated quadrupole moment Q (Stone, IAEA, INDC(NDS)-0833, 2021).", "Spin–orbit coupling is left out, which can move the gradients at and beside Hf. In our tests it moved some heavy elements' by next to nothing, and Bi's in Bi₂Se₃ by over half.", "The gradient at Pd is what is left of large parts that cancel. In our repeats of gradients over 0.3 × 10²¹ V/m² that passed our other checks, our DFT code's and VASP's sizes differed by over a quarter at 3 of 36 sites of Pd and 12 of 55 of Pt."], "caution": "Some of these results are doubtful; see the notes after them.", "structure": {"cell": {"a": 3.27, "c": 6.598}, "sites": [["Hf", "1a", 0, 0, 0], ["Ti", "1a", 0, 0, 0.5034], ["Nb", "1b", 0.5, 0.5, 0.2679], ["Pd", "1b", 0.5, 0.5, 0.7471]], "relaxed_in": "r²SCAN", "starting_structure": "a calculated one from the Alexandria database"}, "values": {"sites": {"Hf": {"Vzz_1e21_V_per_m2": 7.12, "asymmetry": 0.0, "isotope": "177Hf", "quadrupole_coupling_size_MHz": 580, "highest_NQR_line_MHz": 124}, "Ti": {"Vzz_1e21_V_per_m2": 1.65, "asymmetry": 0.0, "isotope": "49Ti", "quadrupole_coupling_size_MHz": 9.83, "highest_NQR_line_MHz": 2.11}, "Nb": {"Vzz_1e21_V_per_m2": 9.19, "asymmetry": 0.0, "Vzz_axis": "along c", "isotope": "93Nb", "quadrupole_coupling_size_MHz": 71.1, "highest_NQR_line_MHz": 11.9}, "Pd": {"Vzz_1e21_V_per_m2": -9.45, "asymmetry": 0.0, "isotope": "105Pd", "quadrupole_coupling_size_MHz": 151, "highest_NQR_line_MHz": 45.2}}}, "ground_state": {"method": "r²SCAN", "program": "our DFT code", "energy_above_hull_meV_per_atom": 43, "magnetic_order": "none"}, "notes_on_the_results": {"notes": ["By Löwdin's projections, Nb's d orbitals hold 4.55 electrons, and dxy + dx²−y² − (dxz + dyz)/2 − dz² is −0.01, with z along the axis of Vzz. These counts move charge from anions to cations, so they compare only between sites with like neighbours, and to about 0.03 electron. A positive imbalance makes Vzz more positive, but uneven p orbitals, which aren't counted, often outweigh it.", "At Hf, Ti and Pd, a coarser mesh of k-points may change the gradient by up to a quarter, or by 0.04 × 10²¹ V/m² where it is small."]}, "run_times": {"this_property": ["Our DFT code, r²SCAN single point with electric field gradients (4 atoms, 13,824 k-points): 34 s on 16 vCPUs (AMD EPYC).", "Our DFT code, r²SCAN single point with electric field gradients (4 atoms, 5,408 k-points): 57 s on 4 vCPUs (AMD EPYC).", "Our DFT code, r²SCAN single point (4 atoms, 2,800 k-points): 37 s on 4 vCPUs (AMD EPYC).", "Together these used 15 vCPU-minutes."]}}